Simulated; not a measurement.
{"formula": "Zn2FeV3O8", "space_group": "R-3m", "property": "dielectric response", "method": {"name": "r²SCAN+U (U = 2.5 eV on Fe and 1 eV on V) finite displacements for the vibrations and the Born charges, by forces and Berry phases, and HSE06 perturbation theory for the electronic permittivity, at 0 K, in its magnetic order", "program": "dft", "known_error": "In our tests of this method on magnetic insulators in which HSE06 gave a value, most of them with a U, the electronic permittivity was typically 5% from the measured one (12 crystals, whose mean errors reached 10%), and the static one typically 7% (15, many measured at room temperature, whose mean errors reached 21%)."}, "notes": ["Perturbation theory here doesn't take r²SCAN with spin, so the electronic permittivity is HSE06's, on the same structure.", "The indices and the reflectance, at normal incidence, hold well below the gap and above the vibrations, and the polarisability is by Clausius and Mossotti's relation. A single permittivity is a mean over directions, and the single index and the reflectance follow from the mean electronic permittivity. The principal indices are listed lowest first, and the birefringence is their spread.", "Tensors have x along a and y in the plane of a and b, and a Born tensor is that of the atom at its site's listed position, with a row for each direction of the field. An element's sites are numbered in the structure's order.", "The listed frequencies are harmonic, at Γ and transverse, with each degenerate set given once. Stability away from Γ wasn't calculated.", "The remaining notes are on the crystal's structure and ground state.", "In our tests on oxides, the gap in r²SCAN with a U missed measured ones by 0.5 eV on average, and was about as often too wide as too narrow.", "r²SCAN+U can choose the wrong magnetic order, or give one to a crystal that really has none."], "caution": "Some of these results are doubtful; see the notes after them.", "structure": {"cell": {"a": 5.951, "c": 14.595}, "sites": [["Zn", "6c", 0, 0, 0.3758], ["Fe", "3a", 0, 0, 0], ["V", "9d", 0.5, 0, 0.5], ["O", "6c", 0, 0, 0.2387], ["O", "18h", 0.1539, 0.8461, 0.0867]], "relaxed_in": "r²SCAN+U (U = 2.5 eV on Fe and 1 eV on V)", "starting_structure": "a guess, made by putting other elements into another crystal's structure, and relaxing or resizing it with learned potentials"}, "values": {"static_permittivity": 12.7, "electronic_permittivity": 4.76, "ionic_permittivity": 7.91, "refractive_index": 2.18, "principal_refractive_indices": [2.179, 2.179, 2.19], "birefringence": 0.01, "reflectance_below_the_gap": 0.138, "electronic_polarisability_Å3_per_formula_unit": 19.8, "static_permittivity_tensor": [[13.1, 0, 0], [0, 13.1, 0], [0, 0, 11.9]], "electronic_permittivity_tensor": [[4.75, 0, 0], [0, 4.75, 0], [0, 0, 4.79]], "born_charges_e": [{"site": "Zn", "mean": 2.33, "tensor": [[2.34, 0, 0], [0, 2.34, 0], [0, 0, 2.32]]}, {"site": "Fe", "mean": 4.18, "tensor": [[3.35, 0, 0], [0, 3.35, 0], [0, 0, 5.85]]}, {"site": "V", "mean": 3.01, "tensor": [[2.71, 0, 0], [0, 4.16, 0.09], [0, 0.01, 2.17]]}, {"site": "O1", "mean": -2.15, "tensor": [[-2.27, 0, 0], [0, -2.27, 0], [0, 0, -1.92]]}, {"site": "O2", "mean": -2.27, "tensor": [[-2.23, -0.12, 0.04], [-0.12, -2.37, -0.02], [0.27, -0.16, -2.19]]}], "infrared_active_frequencies_cm-1": [146, 160, 175, 240, 300, 343, 384, 404, 422, 469, 477, 568, 598, 640], "permittivity_that_each_adds": [0.0, 0.41, 0.51, 0.4, 1.13, 0.27, 0.42, 0.76, 2.86, 0.6, 0.03, 0.31, 0.2, 0.0], "other_optical_frequencies_cm-1": [175, 179, 181, 345, 392, 405, 455, 475, 563, 579, 675, 696], "highest_polar_longitudinal_frequency_cm-1": 689}, "ground_state": {"method": "r²SCAN+U", "program": "dft", "energy_above_hull_meV_per_atom": 1, "magnetic_order": "ferrimagnetic"}, "notes_on_the_results": {"notes": ["Of the 7.91 that the ions add to the mean permittivity, 2.86 comes from the vibration at 422 cm⁻¹ (kinetic energy 65% O and 32% V), 1.13 from that at 300 cm⁻¹ (35% Fe, 26% V, 23% Zn and 16% O) and 0.76 from that at 404 cm⁻¹ (77% O and 22% V). The lowest vibration that adds 0.1 or more is at 160 cm⁻¹ (40% V, 37% Fe, 12% O and 11% Zn), and adds 0.41. The polar vibrations' mean frequency, weighted by what each adds and taken over inverse squares, is 310 cm⁻¹.", "The lowest optical vibration's kinetic energy is 47% Zn, 37% Fe and 11% O, and the highest one's 100% O.", "Where the gap without exact exchange is narrow or closed, as it is here, HSE06's electronic permittivity can be far off.", "The structure's symmetry forbids piezoelectricity.", "For comparison, the crystal was relaxed again and calculated wholly in PBEsol, with a U of 3.5 eV on Fe and 2.4 eV on V. Its volume there is 0.8% smaller, and its space group is R-3. Its gap on the k-mesh is then 0.85 eV. That gives a mean electronic permittivity of 6.86 and a static one of 16.6, with the lowest vibration at 128 cm⁻¹. That relaxation, and any run in PBEsol with phonons or Berry phases, count in this record's times, but not in its values."]}, "run_times": {"this_property": ["r²SCAN+U finite-difference Γ-point phonons with their ground state (14 atoms, 196 k-points, spin-polarised): 5.7 min on 16 vCPUs (Intel Xeon).", "r²SCAN+U single point with Berry-phase polarisation, 12 runs (14 atoms, 7×7×7 k-mesh, spin-polarised): 7 s to 2.5 min each on 16 vCPUs, summing to 12 min.", "HSE06 single point (14 atoms, 4×4×4 k-mesh, spin-polarised): 92 s on 16 vCPUs (Intel Xeon).", "HSE06 DFPT permittivity and Born charges with their ground state (14 atoms, 4×4×4 k-mesh, further k-points of its own for the field's response, spin-polarised): 4.8 min on 32 vCPUs (Intel Xeon).", "PBEsol+U single point, 6 runs (14 atoms, spin-polarised): from 6 s (50 k-points, light settings) to 25 s (4×4×4 k-mesh) on 4 vCPUs (Intel Xeon), summing to 67 s.", "PBEsol+U single point (14 atoms, 400 k-points, spin-polarised): 13 s on 16 vCPUs (Intel Xeon).", "PBEsol+U search for the lowest filling of the orbitals, 3 runs (14 atoms, 16 k-points, spin-polarised, light settings): 5 s to 2.9 min each on 4 vCPUs, summing to 3.8 min.", "PBEsol+U relaxation (14 atoms, 5×5×5 k-mesh, spin-polarised, 9 steps): 23 s on 4 vCPUs (AMD EPYC).", "PBEsol+U relaxation, 3 runs (14 atoms, spin-polarised): from 5 s (5×5×5 k-mesh, 2 steps) to 17 s (7×7×7 k-mesh, 2 steps) on 16 vCPUs (AMD EPYC), summing to 35 s.", "PBEsol+U single point with band energies, 2 runs (14 atoms, 7×7×7 k-mesh, spin-polarised): 8 s (bands at 33 k-points) and 16 s (bands at 148 k-points) on 16 vCPUs (AMD EPYC).", "PBEsol+U DFPT Γ-point phonons, permittivity and Born charges with their ground state (14 atoms, 162 k-points, further k-points of its own for the field's response, spin-polarised): 3.6 min on 16 vCPUs (Intel Xeon).", "Together these used 9.2 vCPU-hours."]}}